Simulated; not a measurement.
{"formula": "BaAg2S2", "space_group": "P-3m1", "property": "quasiparticle band gap", "method": {"name": "G₀W₀ from r²SCAN with the DFT code's correction for the incomplete basis, without phonons or spin–orbit coupling, but for the values that name the coupling", "program": "The DFT code, with the basis correction from", "known_error": "In our tests on 29 compounds of Ag, G₀W₀ from r²SCAN with the basis correction and the self-energy's diagonal alone missed 16 measured band gaps by 0.2 eV on average (by 7% in the median) and by 0.4 at worst, and was too wide in 4 and too narrow in 12. It lay from 0.27 eV below to 0.70 eV above the 13 measured optical gaps, which excitons can lower, and differed from them by 9% in the median. Spin–orbit coupling was included in those tests."}, "notes": ["For the gap with spin–orbit coupling, each band edge is moved as the coupling moves it in r²SCAN.", "The remaining notes are on the crystal's structure and ground state.", "A real form can lie above another if it is made at high pressure or temperature. DFT can also misrank two forms, as r²SCAN puts rutile above anatase, and hcp Co above bcc."], "caution": "The crystal's structure or ground state is in some doubt; see the notes after the results.", "values": {"band_gap_eV": 2.2, "gap_type": "direct", "valence_top_at": "Γ", "conduction_bottom_at": "Γ", "least_direct_gap_eV": 2.2, "numerical_error_eV": 0.25, "quasiparticle_weight_at_valence_top": 0.76, "quasiparticle_weight_at_conduction_bottom": 0.8, "gap_between_the_same_states_in_r²SCAN_eV": 1.38, "gap_between_the_same_states_with_bare_exchange_eV": 8.1, "band_gap_with_spin_orbit_eV": 2.19, "least_direct_gap_with_spin_orbit_eV": 2.19}, "structure": {"cell": {"a": 4.385, "c": 7.241}, "sites": [["Ag", "2d", "1/3", "2/3", 0.3764], ["Ba", "1a", 0, 0, 0], ["S", "2d", "1/3", "2/3", 0.7441]], "relaxed_in": "r²SCAN", "starting_structure": "a measured one from the Crystallography Open Database"}, "ground_state": {"method": "r²SCAN", "program": "dft", "energy_above_hull_meV_per_atom": 26, "band_gap_eV": 1.38, "magnetic_order": "none"}, "notes_on_the_results": {"notes": ["On 144 k-points, with the screening and the empty bands cut off at 100 eV, G₀W₀'s gap is an unconverged 1.77 eV between the final edge states. Extrapolating the mesh, from 64 and 144 points, changes that by +0.01 eV. The DFT code's own correction for the incomplete basis, taken from two further runs on that finer mesh, one without it and one with it and with the program's own choice of bands and screening cutoff, changes it by +0.42 eV. The numerical error is about ±0.25 eV, mostly from the basis. The basis's share of that error isn't measured for this crystal, but is taken as 40% of the correction, and at least 0.25 eV.", "The compact d levels of Ag converge very slowly with the basis in GW, so where they form a band edge, the gap rests on the DFT code's correction for that basis, and may be off by a few tenths of an eV.", "Spin–orbit coupling changes r²SCAN's gap by under 0.02 eV.", "As is usual, this G₀W₀ takes only the self-energy's diagonal, and linearises the quasiparticle equation. The weights Z are from the runs without the basis correction.", "The DFT code gives the quasiparticle levels and their correction for the basis, and our own scripts extrapolate them in k-points and interpolate them onto a denser mesh of k-points.", "The remaining notes are on the crystal's structure and ground state.", "The crystal lies 26 meV per atom above another structure of this formula, one from our own calculations in space group R-3."]}, "run_times": {"this_property": ["G₀W₀@r²SCAN quasiparticle energies with their ground state (5 atoms, 4×4×4 k-mesh, 304 bands, 100 eV screening cutoff): 15 s on 4 vCPUs (AMD EPYC).", "G₀W₀@r²SCAN quasiparticle energies with their ground state (5 atoms, 144 k-points, 304 bands, 100 eV screening cutoff): 15 s on 16 vCPUs (AMD EPYC).", "r²SCAN single point with band energies (5 atoms, 108 k-points, bands at 27 k-points): 8 s on 4 vCPUs (AMD EPYC).", "G₀W₀@r²SCAN quasiparticle energies without the basis correction, with their ground state (5 atoms, 144 k-points, 304 bands, 100 eV screening cutoff): 71 s on 4 vCPUs (Intel Xeon).", "G₀W₀@r²SCAN quasiparticle energies with the basis correction, with their ground state (5 atoms, 144 k-points, 191 bands, 100 eV screening cutoff): 64 s on 4 vCPUs (Intel Xeon).", "r²SCAN+SOC single point with band energies (5 atoms, 108 k-points, with a search for the band edges over many further k-points): 8 s on 16 vCPUs (AMD EPYC).", "Together these used 17 vCPU-minutes."]}}